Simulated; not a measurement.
{"formula": "Zn2AsAt", "space_group": "I-42d", "property": "electric field gradients and quadrupole couplings", "method": {"name": "r²SCAN+rVV10", "program": "dft", "known_error": "In our tests on 74 crystals, 83 quadrupole couplings of various elements lay typically 10% from the measured ones, and within 25% four times in five, though small ones can be far off."}, "notes": ["The gradients are for atoms at rest. Vzz is the tensor's principal value of largest size. A coupling is the size of eQVzz/h, for the isotope's tabulated quadrupole moment Q (Stone, IAEA, INDC(NDS)-0833, 2021).", "Spin–orbit coupling is left out, which can move the gradients at and beside At. In our tests it moved some heavy elements' by next to nothing, and Bi's in Bi₂Se₃ by over half.", "We haven't compared a gradient at At with measurement, so the known error doesn't cover it.", "The remaining notes are on the crystal's structure and ground state.", "Nearly all the compounds of At from which the hull is built are copies of like elements' compounds, so a missing competing phase is likelier than usual.", "Spin–orbit coupling, left out unless a result names it, is strong in At. In our r²SCAN tests it raised four astatides' formation energies by 0.2 eV per At atom, lowered KAtF₄'s by as much, and narrowed the astatides' gaps by up to 0.9 eV.", "The ground state's two gaps alone don't show whether spin–orbit coupling has inverted the bands.", "The gap in r²SCAN+rVV10 is typically 20 to 30% too narrow, by our tests.", "With spin–orbit coupling a gap in r²SCAN+rVV10 is usually too narrow, unless the bands are inverted, so it needn't be nearer the real one than the gap without."], "values": {"sites": {"Zn": {"Vzz_1e21_V_per_m2": -12.5, "asymmetry": 0.35, "isotope": "67Zn", "quadrupole_coupling_size_MHz": 36.9, "highest_NQR_line_MHz": 10.8}, "As": {"Vzz_1e21_V_per_m2": 0.83, "asymmetry": 0.0, "Vzz_axis": "along c", "isotope": "75As", "quadrupole_coupling_size_MHz": 6.22, "highest_NQR_line_MHz": 3.11}, "At": {"Vzz_1e21_V_per_m2": -14.4, "asymmetry": 0.0}}}, "structure": {"cell": {"a": 6.094, "c": 12.009}, "sites": [["Zn", "8d", 0.1673, 0.25, 0.125], ["As", "4a", 0, 0, 0], ["At", "4b", 0, 0, 0.5]], "relaxed_in": "r²SCAN+rVV10", "starting_structure": "a guess, made by putting other elements into another crystal's structure, with its cell estimated from like compounds, by learned potentials and a fit to DFT's volumes"}, "ground_state": {"method": "r²SCAN+rVV10", "program": "dft", "energy_above_hull_meV_per_atom": 0, "magnetic_order": "none"}, "notes_on_the_results": {"notes": ["By Löwdin's projections, As's p orbital along the axis of Vzz holds 1.53 electrons, and the two across it 1.55 each on average. These counts move charge from anions to cations, so they compare only between sites with like neighbours, and to about 0.03 electron. In our tests an imbalance of under 0.2 electron followed the gradient poorly."]}, "run_times": {"this_property": ["r²SCAN+rVV10 single point with electric field gradients (8 atoms, 200 k-points): 63 s on 4 vCPUs (Intel Xeon).", "r²SCAN+rVV10 single point (8 atoms, 200 k-points): 82 s on 4 vCPUs (Intel Xeon).", "Together these used 9.7 vCPU-minutes."]}}